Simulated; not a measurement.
{"reaction": "TeH(OEt) → TeH2 + MeCHO", "what": "β-Hydride elimination from OEt in ethoxohydridotellurium, in the gas", "ligands": {"OEt": "ethoxo"}, "about": "Each species is calculated as one uncharged molecule in vacuum, in its lowest form found, whatever its form in a real solid, liquid or vapour. Molecules are chosen to fill series, and some have never been made.", "series": ["β-Hydride elimination from OEt in MH(OEt), in the gas", "β-Hydride elimination from X in TeHX, in the gas"], "method": {"program": "The DFT code, in Gaussian basis sets, with all electrons and scalar relativity (X2C).", "structures": "Shapes, conformers and spins were searched with the learned potential OrbMol-v2. The lowest few of each spin were then relaxed in PBE0-D3(BJ), which also gave the harmonic vibrations. That used x2c-TZVPPall on C and H, and the energies' basis on other atoms.", "energies": "Single points on those structures, each with a search for lower electronic states, in x2c-TZVPPall (quadruple zeta from K on) with added diffuse functions, and with no counterpoise correction. Open shells are unrestricted, and so is a singlet where that lowers it. Each species has the spin that is lowest in ωB97M-V, which is the main method. ωB97M(2) is a double hybrid.", "CCSD(T)": "On restricted Hartree–Fock orbitals, in x2c-TZVPPall, plus MP2's change on going to x2c-QZVPPall with added diffuse functions. Hf to Hg instead have cc-pwCVTZ-PP and cc-pwCVQZ-PP, with core potentials. The valence is correlated, with any shells just under it, and the rest is frozen. It isn't extrapolated to a complete basis.", "thermal_terms": "An ideal gas at 1 bar, of rigid rotors with PBE0-D3(BJ)'s unscaled harmonic vibrations. The entropy of modes under about 100 cm⁻¹ is damped by Grimme's formula. Only one conformer counts, so entropies and free energies of floppy molecules are rough. All the methods share these terms, and the spin–orbit shift.", "charges_and_bond_orders": "Intrinsic charges and spin populations come from the DFT code's own form of intrinsic atomic orbitals, and bond orders are Wiberg–Mayer indices in similar orbitals.", "spin_orbit_coupling": "Its shift is that of self-consistent two-component PBE0, in a triple-zeta basis with spin–orbit core potentials on heavy atoms. A light degenerate radical has its first-order lowering instead, and a free F, Cl or Br atom has its hydride's shift plus that lowering (an atom's from the DFT code's built-in PBE atom)."}, "check_against_measurements": "This kind of step is unchecked, as the check had no such case. On 16 measured enthalpies of reductive elimination (of H2, CH4, SiH4 or a halogen, mostly from groups 13 and 14), ωB97M-V is off by a mean of 11 kJ/mol (3.7%), and passes the marks that were set beforehand.", "check_of_the_search": "Of 139 random reactions that were searched again, with 2.5 times the effort and other random starts, 0 of 263 species and 2 of 32 saddles came out over 4 kJ/mol lower. The largest fall in a barrier was 41 kJ/mol (13%). The reaction enthalpies moved by a mean of 0.1 kJ/mol (0.04%). That leaves out 1 whose repeat hadn't ended.", "products_less_reactants": {"enthalpy_at_298_K_kJ_per_mol": {"ωB97M-V": 0.0, "PBE0-D3(BJ)": 4.8, "r²SCAN-D4": 2.6, "ωB97M(2)": 2.0, "CCSD(T)": 0.0}, "agreement": "The 5 values leave its sign open, as at least one is within 4 kJ/mol of zero. They span 5 kJ/mol.", "its_parts_kJ_per_mol": {"ωB97M-V electronic energy": 18.2, "spin–orbit shift": 1.2, "PBE0-D3(BJ) zero-point energy": -23.6, "heating to 298 K": 4.2}, "PBE0-D3(BJ)_entropy_at_298_K_J_per_mol_K": 151, "ωB97M-V_Gibbs_energy_at_1_bar_kJ_per_mol": {"298 K": -45, "500 K": -76, "700 K": -107}, "D3(BJ)_dispersion's_part_of_PBE0's_value_kJ_per_mol": 7.0}, "barrier": {"path": "One step, in the reactant's spin, in which a hydrogen moves from the ligand's β carbon to the centre, through a four-membered ring. No other mechanism was searched, and one may be faster.", "search": "It's the lowest found in 16 tries with the learned potential OrbMol-v2, refined in PBE0-D3(BJ). It was followed downhill to both sides in PBE0-D3(BJ) too.", "check_against_measurements": "This reaction counts as unchecked, as the check had too few cases like it. A check on 9 measured activation energies (of β-hydride elimination from alkyls of B, Al and Ga, and of the decay of SiH4, Si2H6 and GeH4) missed its marks, as only 5 gave a saddle in PBE0. With ωB97M-V added for such saddles, 9 of the same cases give one, and ωB97M-V is off by a mean of 10 kJ/mol (6.3%), and most on Si2H6, whose saddle lies under its products. Its changes between like molecules are 83% off, and too few are clear for a verdict.", "from_the_separate_reactants_to_the_saddle_without_tunnelling": {"enthalpy_at_298_K_kJ_per_mol": {"ωB97M-V": 252.5, "PBE0-D3(BJ)": 237.3, "r²SCAN-D4": 225.6, "ωB97M(2)": 257.1, "CCSD(T)": 253.7}, "agreement": "The 5 values agree on its sign. They span 32 kJ/mol, or 12% of ωB97M-V's.", "its_parts_kJ_per_mol": {"ωB97M-V electronic energy": 273.7, "spin–orbit shift": -1.6, "PBE0-D3(BJ) zero-point energy": -18.8, "heating to 298 K": -0.7}, "PBE0-D3(BJ)_entropy_at_298_K_J_per_mol_K": -4, "ωB97M-V_Gibbs_energy_at_1_bar_kJ_per_mol": {"298 K": 254, "500 K": 254, "700 K": 254}, "D3(BJ)_dispersion's_part_of_PBE0's_value_kJ_per_mol": -0.9}, "saddle_in_PBE0-D3(BJ)": {"imaginary_wavenumber_cm⁻¹": 1082, "breaking": [{"bond": "C–H", "length_Å": 1.768, "order": 0.25}, {"bond": "Te–O", "length_Å": 2.195, "order": 0.38}], "forming": [{"bond": "Te–H", "length_Å": 1.921, "order": 0.52}], "moving_hydrogen's_intrinsic_charge_e": -0.18, "centre's_intrinsic_charge_e": 0.37, "atoms_Å": "Te 0.000 0.000 0.000; H 0.818 1.428 -0.455; C -3.552 0.442 -1.969; C -2.123 0.202 -1.670; O -1.388 1.151 -1.251; H -4.121 -0.474 -1.799; H -3.650 0.689 -3.032; H -3.953 1.256 -1.370; H -1.685 -0.680 -2.139; H -1.761 -0.737 -0.217"}}, "rates": {"method": "Transition-state theory for this one path, with no tunnelling or recrossing. It's capped where the step or its reverse would outrun the collisions of hard spheres 5 Å across. It's the forward rate alone, in the high-pressure limit, so a small molecule at a reactor's pressure can be far slower, and a surface far faster. The rates aren't checked against measurements, and an error of 10 kJ/mol changes one 8-fold at 300 °C. The methods share their entropies, whose error can be tenfold too, and isn't in the spread.", "200 °C": {"log10_of_the_rate_per_s": {"ωB97M-V": -15.1, "PBE0-D3(BJ)": -13.4, "r²SCAN-D4": -12.1, "ωB97M(2)": -15.6, "CCSD(T)": -15.2}, "spread_across_methods_in_powers_of_ten": 3.5, "in_ωB97M-V": {"set_by": "the saddle", "ΔH_kJ_per_mol": 253, "log10_of_the_prefactor_of_exp(−ΔH/RT)_per_s": 12.8}}, "300 °C": {"log10_of_the_rate_per_s": {"ωB97M-V": -10.1, "PBE0-D3(BJ)": -8.7, "r²SCAN-D4": -7.6, "ωB97M(2)": -10.5, "CCSD(T)": -10.2}, "spread_across_methods_in_powers_of_ten": 2.9, "in_ωB97M-V": {"set_by": "the saddle", "ΔH_kJ_per_mol": 253, "log10_of_the_prefactor_of_exp(−ΔH/RT)_per_s": 12.9}}, "400 °C": {"log10_of_the_rate_per_s": {"ωB97M-V": -6.6, "PBE0-D3(BJ)": -5.4, "r²SCAN-D4": -4.5, "ωB97M(2)": -6.9, "CCSD(T)": -6.7}, "spread_across_methods_in_powers_of_ten": 2.4, "in_ωB97M-V": {"set_by": "the saddle", "ΔH_kJ_per_mol": 253, "log10_of_the_prefactor_of_exp(−ΔH/RT)_per_s": 13.0}}}, "species": [{"species": "TeH(OEt)", "name": "ethoxohydridotellurium", "formula": "C2H6OTe", "spin": "singlet", "starts_relaxed": {"by the learned potential": 32, "by DFT, until clearly higher": 3}, "in_PBE0-D3(BJ)": {"bonds_to_the_centre": [{"ligand": "H", "count": 1, "distances_Å": {"Te–H": 1.669}, "bond_order": 0.96, "relaxed_force_constant_N_per_m": 259, "ligand's_intrinsic_charge_e": -0.04}, {"ligand": "OEt", "count": 1, "distances_Å": {"Te–O": 1.955}, "bond_order": 0.82, "relaxed_force_constant_N_per_m": 320, "ligand's_intrinsic_charge_e": -0.41}], "angles_degrees": {"H–Te–O": [95]}, "centre's_charge_e": {"intrinsic": 0.45, "Bader": 0.78}, "dipole_moment_D": 1.15, "highest_filled_level_eV": -6.32, "orbital_gap_eV": 4.64, "zero_point_energy_kJ_per_mol": 200.6, "entropy_at_298_K_J_per_mol_K": 339, "strongest_harmonic_infrared_bands_[cm⁻¹,km/mol]": [[640, 38], [1084, 93], [1133, 68], [2100, 65], [3004, 34]], "atoms_Å": "Te 0.000 0.000 0.000; H 0.983 -0.357 -1.300; C -3.549 -0.734 -2.150; C -2.252 -1.077 -1.461; O -1.642 0.140 -1.053; H -4.045 -1.646 -2.489; H -3.367 -0.097 -3.016; H -4.218 -0.207 -1.469; H -1.585 -1.619 -2.144; H -2.430 -1.724 -0.594"}}, {"species": "TeH2", "name": "tellurium dihydride", "formula": "H2Te", "spin": "singlet", "starts_relaxed": {"by the learned potential": 8, "by DFT, until clearly higher": 3}, "in_PBE0-D3(BJ)": {"bonds_to_the_centre": [{"ligand": "H", "count": 2, "distances_Å": {"Te–H": 1.656}, "bond_order": 1.0, "relaxed_force_constant_N_per_m": 276, "ligand's_intrinsic_charge_e": -0.01}], "angles_degrees": {"H–Te–H": [90]}, "centre's_charge_e": {"intrinsic": 0.01, "Bader": 0.42}, "dipole_moment_D": 0.21, "highest_filled_level_eV": -6.61, "orbital_gap_eV": 5.82, "zero_point_energy_kJ_per_mol": 31.2, "entropy_at_298_K_J_per_mol_K": 228, "strongest_harmonic_infrared_bands_[cm⁻¹,km/mol]": [[885, 11], [2166, 65]], "atoms_Å": "Te 0.000 0.000 0.000; H -1.625 -0.121 -0.298; H 0.257 -1.462 -0.734"}}, {"species": "MeCHO", "name": "acetaldehyde", "formula": "C2H4O", "smiles": "CC=O", "spin": "singlet"}], "run_times": ["search over shapes, conformers and spins, with the learned potential OrbMol-v2, 3 runs (3 to 10 atoms): 14 to 55 s each on 4 vCPUs (AMD EPYC).", "PBE0-D3(BJ) relaxations and vibrations, in the DFT code, 3 runs (3 to 10 atoms): 23 to 127 s each on 4 vCPUs (AMD EPYC).", "single points in four functionals, with PBE0's charges and bond orders, in the DFT code, 4 runs (3 to 10 atoms): 13 to 172 s each on 4 vCPUs (AMD EPYC).", "PBE0 single points without and with spin–orbit coupling, in the DFT code, 4 runs (3 to 10 atoms): 3 to 17 s each on 4 vCPUs (AMD EPYC).", "CCSD(T) in a triple-zeta basis, and MP2 in a quadruple-zeta one, in the DFT code, 2 runs (10 atoms): 24 to 30 s each on 16 vCPUs (AMD EPYC).", "CCSD(T) in a triple-zeta basis, and MP2 in a quadruple-zeta one, in the DFT code, 2 runs (3 to 7 atoms): 4 to 10 s each on 4 vCPUs (AMD EPYC).", "search for the saddle point, with the learned potential OrbMol-v2 (10 atoms): 126 s on 4 vCPUs (AMD EPYC).", "PBE0-D3(BJ) saddle search and vibrations, in the DFT code (10 atoms): 243 s on 4 vCPUs (AMD EPYC)."]}